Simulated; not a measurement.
{"formula": "ScZrZn6", "space_group": "Amm2", "property": "electric field gradients and quadrupole couplings", "method": {"name": "r²SCAN", "program": "dft", "known_error": "In our tests on 74 crystals, 83 quadrupole couplings of various elements lay typically 10% from the measured ones, and within 25% four times in five, though small ones can be far off."}, "notes": ["The gradients are for atoms at rest. Vzz is the tensor's principal value of largest size. A coupling is the size of eQVzz/h, for the isotope's tabulated quadrupole moment Q (Stone, IAEA, INDC(NDS)-0833, 2021). A site's number counts its element's sites in the structure's order.", "At Zr, Zn1, Zn2, Zn3 and Zn4, a coarser mesh of k-points may change the gradient by up to a quarter, or by 0.04 × 10²¹ V/m² where it is small."], "caution": "Some of these results are doubtful; see the notes after them.", "structure": {"cell": {"a": 4.337, "b": 5.834, "c": 10.134}, "sites": [["Sc", "2a", 0, 0, 0], ["Zr", "2b", 0.5, 0, 0.3356], ["Zn", "2a", 0, 0, 0.5122], ["Zn", "2b", 0.5, 0, 0.8255], ["Zn", "4d", 0, 0.2363, 0.7456], ["Zn", "4e", 0.5, 0.2389, 0.5891]], "relaxed_in": "r²SCAN", "starting_structure": "a calculated one from the Open Quantum Materials Database"}, "values": {"sites": {"Sc": {"Vzz_1e21_V_per_m2": 1.11, "asymmetry": 0.15, "Vzz_axis": "along a", "isotope": "45Sc", "quadrupole_coupling_size_MHz": 5.9, "highest_NQR_line_MHz": 1.26}, "Zr": {"Vzz_1e21_V_per_m2": 5.29, "asymmetry": 0.07, "isotope": "91Zr", "quadrupole_coupling_size_MHz": 22.5, "highest_NQR_line_MHz": 6.75}, "Zn1": {"Vzz_1e21_V_per_m2": 3.37, "asymmetry": 0.08, "isotope": "67Zn", "quadrupole_coupling_size_MHz": 9.94, "highest_NQR_line_MHz": 2.98}, "Zn2": {"Vzz_1e21_V_per_m2": -4.9, "asymmetry": 0.81, "isotope": "67Zn", "quadrupole_coupling_size_MHz": 14.5, "highest_NQR_line_MHz": 3.95}, "Zn3": {"Vzz_1e21_V_per_m2": 3.33, "asymmetry": 0.0, "isotope": "67Zn", "quadrupole_coupling_size_MHz": 9.81, "highest_NQR_line_MHz": 2.94}, "Zn4": {"Vzz_1e21_V_per_m2": -4.74, "asymmetry": 0.86, "isotope": "67Zn", "quadrupole_coupling_size_MHz": 14.0, "highest_NQR_line_MHz": 3.78}}}, "ground_state": {"method": "r²SCAN", "program": "dft", "energy_above_hull_meV_per_atom": 15, "magnetic_order": "none"}, "notes_on_the_results": {"notes": ["Where the asymmetry is near 1, Vzz's sign and axis say little.", "The remaining notes are on the crystal's structure and ground state.", "The crystal's relaxation moved far from the starting structure.", "The crystal's structure is within 0.1 Å of space group P-6m2."]}, "run_times": {"this_property": ["r²SCAN single point with electric field gradients, 2 runs (8 atoms): 24 s (1,536 k-points) and 34 s (3,024 k-points) on 16 vCPUs (AMD EPYC)."]}}